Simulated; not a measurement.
{"formula": "Hf8RhCu3", "space_group": "P4/mmm", "property": "relaxed structure and formation energy", "method": {"name": "r²SCAN", "program": "dft", "known_error": "On alloys and other crystals with few anions or none in our tests, it missed measured formation enthalpies by 0.05 eV per atom and volumes by 1.5% on average. Its competing phases and elements may have used any of our builds. Put on one zero, their energies agreed within 0.13 meV per atom in nine of ten, but about one magnetic run in fifty ended in another state."}, "notes": ["A learned potential took the relaxation's first steps, and DFT finished it. No distortion of lower symmetry was looked for, except any that an order of spins or orbitals brings, so the crystal may be unstable against one.", "The values with spin–orbit coupling rest on a further run, with no atom moved. All the others leave it out.", "The hull is built from a list of measured and predicted phases of these elements, in the same method. Most of those were relaxed by a learned potential and then loosely by DFT, which in a few left the potential's cell as it was.", "In our tests the cohesive energies of 22 transition metals missed by 0.4 eV per atom on average, and a compound carries its elements' errors in proportion.", "The states at the Fermi level are averaged over about 0.1 eV.", "A label such as Hf1 counts that element's sites, in the structure's order.", "The formation energy is relative to hcp Hf, fcc Rh and fcc Cu.", "Our list of phases has no other structure of this formula, so none was compared."], "structure": {"cell": {"a": 3.187, "c": 21.961}, "sites": [["Hf", "2g", 0, 0, 0.1702], ["Hf", "2g", 0, 0, 0.3273], ["Hf", "2h", 0.5, 0.5, 0.0764], ["Hf", "2h", 0.5, 0.5, 0.4216], ["Rh", "1a", 0, 0, 0], ["Cu", "1b", 0, 0, 0.5], ["Cu", "2h", 0.5, 0.5, 0.2488]], "relaxed_in": "r²SCAN", "before_relaxation": {"source": "a calculated one, made by putting other elements into a structure from the Materials Project or the Crystallography Open Database and relaxing it with the learned potential PET-OMat", "space_group": "P4/mmm", "cell": {"a": 3.189, "c": 22.202}, "sites": [["Hf", "2g", 0, 0, 0.1706], ["Hf", "2g", 0, 0, 0.3279], ["Hf", "2h", 0.5, 0.5, 0.0765], ["Hf", "2h", 0.5, 0.5, 0.4218], ["Rh", "1a", 0, 0, 0], ["Cu", "1b", 0, 0, 0.5], ["Cu", "2h", 0.5, 0.5, 0.2495]]}}, "values": {"formation_energy_eV_per_atom": -0.272, "energy_above_hull_meV_per_atom": 3, "cohesive_energy_eV_per_atom": 5.94, "band_gap_eV": 0.0, "states_at_fermi_level_per_eV_per_atom": 0.46, "unenhanced_sommerfeld_coefficient_mJ_per_K2_per_mol_of_atoms": 1.07, "density_g_per_cm3": 12.81, "volume_Å3_per_atom": 18.59, "magnetic_order": "none", "formation_energy_with_spin_orbit_eV_per_atom": -0.276, "band_gap_with_spin_orbit_eV": 0.0, "states_at_fermi_level_with_spin_orbit_per_eV_per_atom": 0.46, "dimensions_of_bonding": 3, "is_polar": false, "nearest_neighbours_Å": {"Hf–Rh": 2.81, "Hf–Cu": 2.84}, "neighbours": {"Hf1, Hf2 and Hf4": "4 Cu at 2.84 Å and 9 Hf at 3.05 to 3.45 Å", "Hf3": "4 Rh at 2.81 Å and 9 Hf (4 at 3.05, 4 at 3.19 and 1 at 3.35 Å)", "Rh": "8 Hf at 2.81 Å and 4 Rh at 3.19 Å [distorted cuboctahedron]", "Cu1 and Cu2": "8 Hf at 2.84 Å and 4 Cu at 3.19 Å [distorted cuboctahedron]"}, "lowest_mixture_of_other_formulas": [{"formula": "Hf2Cu", "space_group": "I4/mmm", "share_of_atoms": 0.75, "formation_energy_eV_per_atom": -0.153, "structure_is_from": "the Materials Project"}, {"formula": "Hf2Rh", "space_group": "Fd-3m", "share_of_atoms": 0.25, "formation_energy_eV_per_atom": -0.639, "structure_is_from": "the Materials Project"}], "energy_above_that_mixture_meV_per_atom": 3}, "notes_on_the_results": {"notes": ["No lower state came from starting with parallel or opposed spins. The first, coarse run had moments, which died in the relaxation."]}, "run_times": {"relaxation_and_ground_state": ["The learned potential PET-MAD, first guess at the structure, which DFT may not use (12 atoms): 11 s on 4 vCPUs (AMD EPYC).", "r²SCAN single point, 9 runs (12 atoms): from 13 s (162 k-points, light settings) to 58 s (484 k-points) on 4 vCPUs, summing to 3.9 min.", "r²SCAN single point, 4 runs (24 atoms, spin-polarised, light settings): from 20 s (72 k-points) to 30 s (128 k-points) on 16 vCPUs (AMD EPYC), summing to 97 s.", "r²SCAN relaxation, 2 runs (12 atoms, 162 k-points, spin-polarised, 5 steps): 22 to 24 s each on 16 vCPUs (AMD EPYC).", "r²SCAN single point with band energies (12 atoms, 196 k-points, bands at 120 k-points): 17 s on 16 vCPUs (AMD EPYC).", "r²SCAN single point with density of states (12 atoms, 98 k-points, 784-point k-mesh for the density of states): 27 s on 4 vCPUs (AMD EPYC).", "r²SCAN+SOC single point with density of states (12 atoms, 98 k-points, 784-point k-mesh for the density of states): 51 s on 16 vCPUs (AMD EPYC).", "Together these used 74 vCPU-minutes."]}}